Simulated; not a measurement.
{"film": "amorphous In–Ga oxide (In:Ga = 3:1)", "defect": "one added H", "method": "Plane-wave PAW DFT in VASP 6.6.1, with the potentials In_d, Ga_d_GW, Zn, O and H, at 450 eV, in a periodic amorphous cell of about 72 metal atoms, made self-consistent at the one k-point (¼, ¼, ¼). Each run begins with a rough one in PBEsol, which in a charged cell gives a BRMIX warning, as it starts from neutral atoms. Every run is a single point at a structure that r²SCAN relaxed in our DFT code, in a cell that a learned potential had quenched. A defect's structure is a minimum from a search about one site. It needn't be the lowest there, nor its charge the stable one. The cell has one defect for about 100 O, and a uniform background cancels any charge. Its O are matched to the perfect film's by the least movement, which also names any vacant site, and a distance from the defect is from the nearest of that site and its H. r²SCAN and LAK are meta-GGAs, and HSE06 is a screened hybrid. A shift is a core electron's binding energy, as XPS sees it, less its element's mean in the perfect cell. An initial-state shift has no hole, and is that of the depth of r²SCAN's 1s level, for the metals too. A shift with the hole comes from the cost in total energy of taking an electron from one atom's O 1s, In 3d, Ga 2p or Zn 2p shell and out of the cell, while the valence electrons relax, without spin, and the atoms and the other core electrons are held. That cost less the 1s level's depth is set against its mean over eight O, or two atoms of that metal, drawn at random from the perfect cell, and the difference is added to the initial-state shift. A defect's cell is aligned with the perfect one on the levels of the half of the atoms that lie furthest from the defect. The atoms described are any hydroxyl's O, the nearest metal to any H on metal and, where electrons are trapped, the nearby metal or pair of metals whose spheres gain most s electrons in r²SCAN. Beside an H, those must also match the metals that hold the electrons in our DFT code. If that leaves no O or no metal, the most changed one is added, which is that within 4 Å whose 1s level the defect moves most, up or down. In, Ga and Zn count as bonded to O within 2.65, 2.35 and 2.5 Å, and to H within 2.45, 2.2 and 2.25, and H to O within 1.3.", "film's_making": "The film is modelled by 8 cubic, periodic and stoichiometric cells of 180 atoms, with no surface and no hydrogen of their own. A learned potential cooled each from a melt, at 10 K/ps from 1,900 to 700 K, at no pressure. r²SCAN relaxed the cells to zero pressure, though a cube keeps a shear stress of about 1 GPa, and aged them: it put a vacancy (neutral, and +2) or a proton at each O, or a hydride beside each metal atom, relaxed, undid that and relaxed again, and kept any form that was over 0.04 eV lower with no O–O or metal–metal bond. A wider search can still find lower ones. A sputtered or ALD film isn't made so, and its structure may differ.", "known_errors": "An initial-state shift can have the wrong sign beside a defect: in our first 450 or so defects, r²SCAN's hole added 0.4 to 1.0 eV at a hydroxyl, and took 0.3 to 1.0 eV from a metal with trapped electrons, 0.2 ± 0.1 from a hydride's metal and 0.1 ± 0.2 from an O beside a vacancy. Beside a charged defect that was alone, with no free carriers, the shifts would be roughly 0.2 eV higher for each positive charge and lower for each negative one, which can be 100% of them, and that isn't added. The few drawn atoms leave the zero of the shifts with a hole unsure by about 0.04 eV, or 8% of a shift of 0.5 eV. In five defects' cells, a cutoff of 600 eV or four k-points moved r²SCAN's shifts by at most 0.01 eV, or 2% of their mean size. Between gases, such shifts were within about 5% of those of PySCF with all electrons, though each metal had only two or three gases. No larger cell was tried, and no second code has repeated a film.", "lab_check": "Against hydroxyls' measured O 1s shifts in eight crystalline hydroxides and oxyhydroxides, r²SCAN's were 14% (0.16 eV) off on average, mostly too small, which passes our bar of 25%. LAK's and HSE06's were 12% off. In amorphous InGaZnO₄, ZnGa₂O₄ and ZnAl₂O₄, seven separations of O 1s from a metal's line, less the same in that metal's own oxide, were 92% (0.23 eV) off in r²SCAN, which misses that bar, though the sources themselves scatter by 0.1 to 0.3 eV. The shifts of metal–metal bonds in GaSe and InSe had the right sign and were 33% too small, but are too few for a test. No shift at a vacancy or a hydride was checked.", "series": "XPS shifts: added H atoms in amorphous In–Ga oxide (In:Ga = 3:1)", "cell": {"name": "cell 7, site 149", "atoms_with_no_defect": "In54 Ga18 O108", "side_Å": 13.26, "film's_density_g/cm³": 6.51}, "charge": "−1", "hydrogen_is": "a hydroxyl", "atoms_within_4_Å_of_the_defect_or_described_below,_by_their_numbers_in_this_cell,_xyz_in_Å": "H 180: 0.00 0.00 0.00; O 149: -0.86 0.13 0.45; O 85: 0.52 1.11 -1.57; Ga 67: -1.65 -1.53 0.63; O 140: 1.58 -1.17 1.42; In 43: -1.69 1.57 -1.29; O 90: -0.70 -2.58 -0.47; In 0: -0.67 1.75 2.03; O 160: 1.93 -1.52 -1.38; Ga 62: 1.81 2.25 -0.92; O 127: -1.12 2.83 0.30; In 3: 1.17 -0.10 -3.11; In 17: 3.24 -0.71 0.15; O 100: -2.54 -0.11 -2.20; O 148: 1.40 2.33 2.00; In 23: 1.25 -3.19 0.12; Ga 71: 1.25 -0.77 3.18; O 96: -0.36 0.22 3.49; O 118: -1.84 -2.25 2.30; O 128: 3.39 1.24 -0.86; O 88: -2.86 0.89 2.21; O 115: -3.46 -1.46 0.33", "about_this_form": ["This form is a minimum in r²SCAN, but not in HSE06. Relaxing it in HSE06 in our DFT code led to another structure, with a move of 0.7 Å and a formation energy about 0.2 eV lower. All values here, HSE06's included, are at r²SCAN's structure.", "In r²SCAN this form's highest filled level lies over the conduction edge or within 0.3 eV of it, so in a larger cell the band may take its electrons.", "Its H is bonded as at charge +1, and metals nearby trap the two further electrons. Except in Ga-rich films with no In, such forms nearly always lie over their site's form at +1 in HSE06, even with the Fermi level at the conduction edge.", "The film doesn't go back once this defect is undone, so its changes include a lasting rearrangement."], "atoms": [{"line": "O 1s of atom 149", "is": "a hydroxyl's O", "neighbours_(and_how_many_O_each_metal_has)": "Ga at 1.85 Å (4 O), In at 2.27 Å (6 O), In at 2.40 Å (6 O); H at 0.977 Å", "from_the_defect_Å": 0.98, "in_the_perfect_film": "Ga at 1.84 Å (4 O), Ga at 1.98 Å (5 O), In at 2.24 Å (6 O), In at 2.43 Å (6 O)", "moved_from_there_Å": 0.27, "initial-state_shift_in_r²SCAN_eV": 1.12, "of_which_the_change_from_the_perfect_film_eV": 0.87, "shift_with_the_hole_eV": {"r²SCAN": 1.91, "LAK": 2.01, "HSE06": 1.9}}, {"line": "Ga 2p of atom 62", "is": "a metal with a share of the trapped electrons", "neighbours": "O at 1.85, 1.88 and 1.95 Å; nearest metal In at 2.96 Å", "from_the_defect_Å": 3.04, "in_the_perfect_film": "O at 1.86, 1.98, 1.98, 1.98 and 2.03 Å; nearest metal In at 2.83 Å", "moved_from_there_Å": 2.32, "s_electrons_gained_in_r²SCAN": 0.16, "initial-state_shift_in_r²SCAN_eV": 0.49, "of_which_the_change_from_the_perfect_film_eV": 0.23, "shift_with_the_hole_eV": {"r²SCAN": -0.79, "LAK": -0.93, "HSE06": -0.99}}], "other_atoms_within_4_Å": {"columns": "the atom (and its neighbours), its distance from the defect in Å, its initial-state shift in r²SCAN, and the change in that from the perfect film, in eV", "rows": ["O 85 (In2Ga) 1.99 0.12 0.44", "Ga 67 (4 O) 2.34 -0.03 0.09", "O 140 (In2Ga, was InGa2) 2.43 -0.12 -0.27", "In 43 (6 O) 2.64 0.09 0.17", "O 90 (In2Ga) 2.72 -0.10 -0.01", "In 0 (6 O) 2.77 -0.14 0.09", "O 160 (In3Ga, was In2Ga2) 2.82 -0.11 -0.36", "O 127 (In3) 3.06 -0.19 0.10", "In 3 (5 O, was 4 O) 3.32 0.24 -0.01", "In 17 (5 O, was 6 O) 3.32 0.28 0.13", "O 100 (In2Ga) 3.36 -0.02 0.11", "O 148 (In3) 3.37 0.09 0.03", "In 23 (7 O, was 6 O) 3.43 0.11 0.05", "Ga 71 (4 O) 3.50 0.10 -0.17", "O 96 (In3Ga) 3.51 0.35 -0.01", "O 118 (In3Ga) 3.71 0.23 0.01", "O 128 (In3Ga) 3.71 0.65 0.69", "O 88 (In3Ga) 3.72 -0.05 -0.02", "O 115 (InGa2) 3.77 0.12 0.02"]}, "initial-state_shifts_in_r²SCAN_of_the_cell's_107_O_other_than_a_hydroxyl's": {"mean_change_from_the_perfect_film_of_the_12_within_4_Å_eV": 0.06, "greatest_eV": {"here": 0.88, "at_the_same_sites_in_the_perfect_film": 0.94}, "number_over_+0.8_eV": {"here": 1, "at_the_same_sites_in_the_perfect_film": 2}}, "rough_addition_to_the_shifts_beside_the_defect_if_it_were_alone,_with_no_background_or_free_carriers,_as_a_point_charge_in_the_film's_calculated_static_permittivity_eV": -0.17, "mean_seconds_for_one_hole_on_16_vCPUs,_with_the_last_two_starting_from_r²SCAN's_orbitals": {"the start in PBEsol": 274, "r²SCAN": 392, "LAK": 614, "HSE06": 3084}, "run_times": ["r²SCAN ground state, with core levels and field gradients, in VASP, 2 runs (180 to 181 atoms): 621 to 654 s each on 16 vCPUs (Intel Xeon).", "single points with a core hole in r²SCAN, then LAK, then HSE06, in VASP, 2 runs (181 atoms): 4,254 to 4,475 s each on 16 vCPUs (AMD EPYC).", "LAK ground state, with core levels and field gradients, in VASP (181 atoms): 719 s on 16 vCPUs (AMD EPYC).", "HSE06 ground state, with core levels and field gradients, in VASP (181 atoms): 3,075 s on 16 vCPUs (AMD EPYC)."]}